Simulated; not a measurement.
{"formula": "ZrTiCSe", "space_group": "P-6m2", "property": "plasma frequency and Fermi velocity", "method": {"name": "r²SCAN", "program": "The DFT code and BoltzTraP2 26.3.1", "known_error": "In our tests on 28 metals, its plasma frequencies missed the measured ones by 13% in the median and were mostly too high, most of all in the magnets Fe and FeSn, at 1.7 and 2.6 times the measured."}, "notes": ["BoltzTraP2 interpolated the bands from 375 irreducible k-points. The sums over the Fermi surface are at 300 K, without spin–orbit coupling. The plasma frequency is Drude's, unscreened. All electrons are taken to have one mean free path λ, which isn't calculated. Correlations that make electrons heavier are left out."], "structure": {"cell": {"a": 3.38, "c": 12.103}, "sites": [["Zr", "2g", 0, 0, 0.337], ["Ti", "2h", "1/3", "2/3", 0.148], ["C", "2i", "2/3", "1/3", 0.2343], ["Se", "1a", 0, 0, 0], ["Se", "1d", "1/3", "2/3", 0.5]], "relaxed_in": "r²SCAN", "starting_structure": "a calculated one from the Open Quantum Materials Database"}, "values": {"plasma_frequency_eV": 2.59, "rms_fermi_velocity_1e5_m_per_s": 4.05, "resistivity_times_mean_free_path_1e-16_ohm_m2": 35.0, "lowest_plasma_frequency_eV": 2.06, "highest_plasma_frequency_eV": 2.81, "resistivity_times_mean_free_path_along_best_axis_1e-16_ohm_m2": 29.0, "resistivity_times_mean_free_path_along_worst_axis_1e-16_ohm_m2": 59.4}, "ground_state": {"method": "r²SCAN", "program": "dft", "energy_above_hull_meV_per_atom": 29, "magnetic_order": "none"}, "notes_on_the_results": {"notes": ["The plasma frequency is 2.81 eV in the ab plane and 2.06 along c, with a root mean square of 2.59. On their own k-mesh, these sums have 0.23 states per eV and atom at the Fermi level.", "The resistivity times λ is 29.0 × 10⁻¹⁶ Ω m² in the ab plane and 59.4 along c, with a harmonic mean of 35.0."]}, "run_times": {"this_property": ["r²SCAN single point with band energies, 2 runs (8 atoms, 576 k-points): 25 s (bands at 72 k-points) and 34 s (bands at 160 k-points) on 4 vCPUs (Intel Xeon).", "r²SCAN single point with band energies, 3 runs (8 atoms, 576 k-points): from 13 s (bands at 375 k-points) to 21 s (bands at 320 k-points) on 16 vCPUs (Intel Xeon), summing to 49 s.", "BoltzTraP2, band interpolation and Boltzmann transport, 3 runs (8 atoms, 5 bands): from 4 s (375 irreducible k-points) to 5 s (160 irreducible k-points) on 4 vCPUs (Intel Xeon), summing to 14 s.", "Together these used 18 vCPU-minutes."]}}